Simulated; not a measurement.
{"film": "amorphous In–Ga–Zn oxide (In:Ga:Zn = 2:2:1)", "defect": "one added H", "series": "Added H atoms in amorphous In–Ga–Zn oxide (In:Ga:Zn = 2:2:1), from site to site", "method": "Plane-wave PAW DFT in our DFT code, at the one k-point (¼, ¼, ¼) and at the film's own fixed lattice. r²SCAN found the structures, with the middle of a smooth cutoff at 330 eV in the searches and then at 540 eV. HSE06, DD-PBE0 and HISS are single points at those structures, at 510 eV. DD-PBE0 has 1/ε∞ = 0.278 of exact exchange, by the film's calculated ε∞, and HISS is a double range-separated hybrid. An even number of electrons was relaxed without spin, and then tested for a lower magnetic state in r²SCAN, but in the hybrids only at saddles with a narrow gap. \"HSE06, relaxed\" is no single point, but has each structure converged again in HSE06. At each charge DFT relaxed starting structures about the site, and for a full shell that stayed there a learned potential proposed more. The lowest form at the site was taken, which needn't be the lowest in the cell. Where hops were searched, it then settled, step by step, into any lower minimum that it reaches with its electrons kept, either over less than 0.2 eV or, if that minimum is no hop away, by a way no higher than its lowest hop. Values are for the settled form unless they say otherwise. H was searched throughout one sphere, of radius 3.5 Å about an O, so its forms lie at different places. At +1 it's a hydroxyl. At −1 it was searched as H⁻ on metal, and separately as a hydroxyl beside two electrons that metals trap within 4.2 Å of the H, and a level takes the lower of those in each method unless it says otherwise. That second search mostly began by drawing two metals together as the O between them made way. It had no learned potential, hops or settling, so how fast its form arises is unknown, and charge 0 wasn't started from it. A hop moves an O or H by over 1.5 Å to another site, or changes what an H is bonded to. It keeps any trapped electrons at every minimum and saddle on its way, and in r²SCAN has a barrier back of at least 0.15 eV. Its barrier is r²SCAN's highest saddle over the start, with no zero-point energy or correction for images. Where it has several, those within 0.1 eV of that one were tested too, and some lower ones, as where its prefactor is large. Its rate adds the waiting time over any of them that lengthens the wait by a quarter or more in some method. An untested one may still be the slowest. A rate is along that one way, and counts no time in any minimum but the start. A hop's end may fall further. A single hop may be undone, so these aren't the activation energies of diffusion. Climbing-image nudged elastic bands (NEBs) ran towards the likeliest neighbouring minima. A saddle was sought at each hump, and any that converged was relaxed down both sides, until saddles, or NEBs with no hump, joined the two ends, or a few rounds had run. The lowest hops found are given, with each sort of end in turn. Rates are from harmonic transition-state theory with quantum modes and no thermal expansion, times Skodje and Truhlar's tunnelling factor for a parabolic barrier. A prefactor is one saddle's rate divided by exp(−barrier/kT), so it includes the zero-point energy, which the barrier leaves out. Every method's rate has r²SCAN's prefactor, in which any other mode within 15 cm⁻¹ of zero counts as 15. The modes are the whole cell's, at the lower cutoff. Structures and charges are r²SCAN's. In, Ga and Zn count as bonded to O within 2.65, 2.35 and 2.5 Å, and to H within 2.45, 2.2 and 2.25. A bond to O is broken or made if it passes that by 0.15 Å on both sides. Coordinates are in Å from the O, the vacant site, the H or the middle of two H.", "film's_making": "The film is modelled by 8 cubic, periodic and stoichiometric cells of 168 atoms, with no surface and no hydrogen of their own. A learned potential cooled each from a melt, at 10 K/ps from 1,900 to 700 K, at no pressure. r²SCAN relaxed the cells to zero pressure, though a cube keeps a shear stress of about 1 GPa, and aged them: it put a vacancy (neutral, and +2) or a proton at each O, or a hydride beside each metal atom, relaxed, undid that and relaxed again, and kept any form that was over 0.04 eV lower with no O–O or metal–metal bond. A wider search can still find lower ones. A sputtered or ALD film isn't made so, and its structure may differ.", "known_errors": "At 34 sites r²SCAN's search was repeated with twice the effort and another seed. Of their 50 lowest barriers, 37 stayed within 0.05 eV. The rest moved by a median of 24%, and three several-fold, mostly as the defect began in another form. At the full cutoff and with opposite finite differences, 12 hops' r²SCAN prefactors moved by 0.08 of a decade (root mean square; 20%), but the harmonic approximation itself wasn't tested. Converged again in cells eight times as large, in r²SCAN at the lower cutoff, 61 barriers moved by 0.10 eV (root mean square; 12% of their mean), and most where the defect rearranges the film widely. Nine more had saddles whose filled level lay over r²SCAN's conduction edge or within 0.3 eV of it, and at least four of those ionised. Even with their electrons kept at the defect, the nine fell by 25% on average (17% in HSE06 at those structures), and two by over 75%. At the same structures, 31 r²SCAN barriers differed in VASP by 0.05 eV (root mean square; 6%). Against the RPA at the same structures, 36 barriers of defects with H were on average 12% lower in r²SCAN, and 7 to 8% in HSE06 and DD-PBE0, while HISS's scattered by 12%. For 24 of bare vacancies, the root mean square difference was 5% in HSE06 and DD-PBE0, 10% in r²SCAN and 14% in HISS. ", "lab_check": "We found no measurement of single hops in a film, or of H⁻'s, so only H⁺'s long-range diffusion was tested. For H⁺ in crystalline In₂O₃, HSE06's diffusivity at 450 °C was 6 times the measured one, within our bar of 30 times, but its activation energy was 44% (0.21 eV) too high, which misses our bar of 25%. In amorphous InGaZnO₄, HSE06's diffusivity (a geometric mean of eight cells) was off from four measured ones by a factor of 12 (from the logarithms' root mean square), within the bar of 30, being about 12 times too low at 100 °C and 19 times too high at 400. Its activation energy was 54% (0.44 eV) over the slope through those four, which misses the bar of 25%, and the other methods' were 46 to 68% over. The search was widened after the first comparison, in which HSE06 had a factor of 14 and 61%. The four are from one study, by way of a later paper's figure, of films rich in H whose ratio we took to be 1:1:1, and don't lie on one line: deuterium's slope up to 200 °C is 0.89 eV, and H's from 300 °C is 1.29. In crystalline ZnO, where we set no bar as measured slopes disagree, HSE06's diffusivity at 300 °C was about 85 times two measured ones, which traps may lower. Models of films' anneals and transistors' drift that were built on like calculations have missed their tests against measurements.", "cell": {"atoms": "In28 Ga28 Zn14 O98", "side_Å": 13.03, "film's_density_g/cm³": 5.88}, "site": "cell 6, site 74, an O that was chosen at random, apart from its cell's others", "charges": [{"charge": "+1", "start": {"hydrogen_is": "a hydroxyl", "hydrogen": [{"nearest_O_Å": 0.985, "next_O_Å": 1.85, "between_those_O_Å": 2.82, "nearest_O's_metals": "Zn at 1.99 Å (4 O), In at 2.12 Å (6 O), In at 2.55 Å (6 O)", "Bader_charge_e": 0.62}]}, "search": "19 relaxations at neighbouring places, 26 NEBs and 31 saddles", "hops": [{"hop": "the proton moves to another O", "saddles_on_the_way": 2, "H_moves_Å": [4.15], "film's_change": {"furthest_move": "O by 0.73 Å", "move_over_0.5_Å": "1 O", "bonds_broken": "1 In–O", "bonds_made": "1 Zn–O"}, "saddle": {"its_unstable_mode_moves_most": "H", "hydrogen": [{"nearest_O_Å": 1.201, "next_O_Å": 1.24, "between_those_O_Å": 2.44, "nearest_O's_metals": "Zn at 1.94 Å (4 O), In at 2.08 Å (5 O), In at 2.33 Å (6 O)", "Bader_charge_e": 0.6}], "atoms_within_3.5_Å_of_the_moving_H_xyz": "H 0.00 0.00 0.00; O -0.90 -0.35 0.71; O 0.96 0.28 -0.73; Ga 1.31 -1.50 -0.82; In -0.96 1.68 1.17; Zn -1.82 -1.61 -0.44; O -0.25 -2.20 -1.44; O 0.47 0.84 2.60; O 1.85 -1.87 0.96; O -1.67 2.15 -0.84; In 0.19 -1.21 2.58; O 0.41 3.06 0.34; In 2.34 1.84 -0.99; O -2.86 -0.69 -1.84", "imaginary_wavenumber_cm⁻¹": 744}, "end": {"hydrogen_is": "a hydroxyl", "hydrogen": [{"nearest_O_Å": 0.977, "next_O_Å": 1.95, "between_those_O_Å": 2.79, "nearest_O's_metals": "Ga at 1.87 Å (4 O), In at 2.17 Å (5 O)", "Bader_charge_e": 0.62}]}, "end_over_the_start_eV": {"r²SCAN": 0.59, "HSE06": 0.59, "DD-PBE0": 0.6, "HISS": 0.65, "HSE06, relaxed": 0.59}, "barrier_eV": {"r²SCAN": 1.09, "HSE06": 1.09, "DD-PBE0": 1.11, "HISS": 1.21, "HSE06, relaxed": 1.09}, "barrier's_range_across_methods": {"eV": 0.12, "percent_of_their_mean": 11}, "zero-point_change_eV": -0.12, "other_saddles_that_slow_it": [{"over_r²SCAN's_highest_eV": {"r²SCAN": 0.0, "HSE06": -0.01, "DD-PBE0": -0.03, "HISS": -0.08}, "imaginary_wavenumber_cm⁻¹": 63, "zero-point_change_eV": 0.0, "prefactor_THz": {"100 °C": 3.0, "250 °C": 3.4, "400 °C": 3.6}}], "rates": {"100 °C": {"prefactor_THz": 230.0, "log10_of_the_rate_per_second": {"r²SCAN": -2.2, "HSE06": -2.2, "DD-PBE0": -2.2, "HISS": -2.8, "HSE06, relaxed": -2.2}, "range_in_decades": 0.6, "H's_rate_over_D's": 0.9}, "250 °C": {"prefactor_THz": 95.0, "log10_of_the_rate_per_second": {"r²SCAN": 2.0, "HSE06": 2.0, "DD-PBE0": 2.0, "HISS": 1.6, "HSE06, relaxed": 2.1}, "range_in_decades": 0.5, "H's_rate_over_D's": 1.0}, "400 °C": {"prefactor_THz": 58.0, "log10_of_the_rate_per_second": {"r²SCAN": 4.4, "HSE06": 4.4, "DD-PBE0": 4.4, "HISS": 4.0, "HSE06, relaxed": 4.4}, "range_in_decades": 0.4, "H's_rate_over_D's": 1.0}}, "notes": ["Its rates, and H's over D's (in r²SCAN), count the other saddle given too, while the barrier and the prefactor beside them are those of r²SCAN's highest alone. A height over it is from single points at both saddles, as the search left them, with spin tested only at a narrow gap. Relaxed HSE06 takes HSE06's."]}, {"hop": "the proton moves to another O", "saddles_on_the_way": 1, "H_moves_Å": [3.38], "film's_change": {"furthest_move": "Zn by 0.73 Å", "move_over_0.5_Å": "1 Zn", "bonds_made": "1 Zn–O"}, "saddle": {"its_unstable_mode_moves_most": "H", "hydrogen": [{"nearest_O_Å": 1.221, "next_O_Å": 1.22, "between_those_O_Å": 2.41, "nearest_O's_metals": "Zn at 1.94 Å (4 O), In at 2.11 Å (5 O), In at 2.41 Å (6 O)", "Bader_charge_e": 0.61}], "atoms_within_3.5_Å_of_the_moving_H_xyz": "H 0.00 0.00 0.00; O -0.22 1.15 -0.36; O 0.36 -0.97 0.65; In 1.30 0.83 1.49; Zn -1.06 0.36 -1.92; O -2.12 -0.94 -0.88; In -1.36 -2.16 0.79; O 2.69 0.18 -0.31; Zn 2.17 -1.70 0.65; O 0.60 -0.14 -2.82; Ga 2.09 0.61 -2.06; O -0.18 1.16 3.01; In 0.43 3.12 -0.75; O 1.39 2.82 1.05", "imaginary_wavenumber_cm⁻¹": 932}, "end": {"hydrogen_is": "a hydroxyl", "hydrogen": [{"nearest_O_Å": 0.978, "next_O_Å": 2.13, "between_those_O_Å": 3.09, "nearest_O's_metals": "Zn at 2.04 Å (5 O), In at 2.18 Å (5 O), In at 2.25 Å (6 O)", "Bader_charge_e": 0.6}]}, "end_over_the_start_eV": {"r²SCAN": 0.51, "HSE06": 0.55, "DD-PBE0": 0.56, "HISS": 0.65, "HSE06, relaxed": 0.56}, "barrier_eV": {"r²SCAN": 1.11, "HSE06": 1.09, "DD-PBE0": 1.09, "HISS": 1.13, "HSE06, relaxed": 1.1}, "barrier's_range_across_methods": {"eV": 0.04, "percent_of_their_mean": 3}, "zero-point_change_eV": -0.11, "rates": {"100 °C": {"prefactor_THz": 170.0, "log10_of_the_rate_per_second": {"r²SCAN": -0.8, "HSE06": -0.6, "DD-PBE0": -0.5, "HISS": -1.0, "HSE06, relaxed": -0.7}, "range_in_decades": 0.5, "H's_rate_over_D's": 4.8}, "250 °C": {"prefactor_THz": 48.0, "log10_of_the_rate_per_second": {"r²SCAN": 3.0, "HSE06": 3.1, "DD-PBE0": 3.2, "HISS": 2.8, "HSE06, relaxed": 3.0}, "range_in_decades": 0.4, "H's_rate_over_D's": 3.0}, "400 °C": {"prefactor_THz": 26.0, "log10_of_the_rate_per_second": {"r²SCAN": 5.1, "HSE06": 5.2, "DD-PBE0": 5.2, "HISS": 5.0, "HSE06, relaxed": 5.1}, "range_in_decades": 0.3, "H's_rate_over_D's": 2.3}}}, {"hop": "the proton moves to another O", "saddles_on_the_way": 1, "H_moves_Å": [2.49], "film's_change": {"furthest_move": "O by 0.68 Å", "move_over_0.5_Å": "3 O and 1 Zn", "bonds_broken": "2 Zn–O", "bonds_made": "1 Zn–O"}, "saddle": {"its_unstable_mode_moves_most": "O", "hydrogen": [{"nearest_O_Å": 1.013, "next_O_Å": 1.71, "between_those_O_Å": 2.7, "nearest_O's_metals": "Ga at 1.92 Å (4 O), In at 2.14 Å (5 O)", "Bader_charge_e": 0.62}], "moving_O's_metals": "Zn at 1.88 Å (4 O), In at 2.01 Å (5 O)", "atoms_within_3.5_Å_of_the_moving_O_xyz": "O 0.00 0.00 0.00; H -0.86 -0.07 -1.48; Zn 0.41 -1.71 -0.66; In 1.22 1.58 -0.29; O -1.14 -0.13 -2.45; O 2.27 1.05 1.47; O -1.24 -2.64 -0.28; In 2.06 -0.94 1.87; O 1.27 -2.70 1.00; O 0.18 2.56 -1.93; O 1.54 -1.79 -2.20; Zn -2.74 -1.67 0.48; O -2.32 -0.84 2.19; O 2.77 0.80 -1.62; O -2.29 2.28 1.00", "imaginary_wavenumber_cm⁻¹": 81}, "end": {"hydrogen_is": "a hydroxyl", "hydrogen": [{"nearest_O_Å": 0.981, "next_O_Å": 1.94, "between_those_O_Å": 2.67, "nearest_O's_metals": "Ga at 1.96 Å (4 O), Zn at 2.20 Å (4 O), In at 2.24 Å (5 O)", "Bader_charge_e": 0.6}]}, "end_over_the_start_eV": {"r²SCAN": 0.95, "HSE06": 0.95, "DD-PBE0": 0.95, "HISS": 0.99, "HSE06, relaxed": 0.95}, "barrier_eV": {"r²SCAN": 1.24, "HSE06": 1.25, "DD-PBE0": 1.26, "HISS": 1.33, "HSE06, relaxed": 1.25}, "barrier's_range_across_methods": {"eV": 0.09, "percent_of_their_mean": 7}, "zero-point_change_eV": -0.02, "rates": {"100 °C": {"prefactor_THz": 20.0, "log10_of_the_rate_per_second": {"r²SCAN": -3.4, "HSE06": -3.6, "DD-PBE0": -3.7, "HISS": -4.6, "HSE06, relaxed": -3.6}, "range_in_decades": 1.2, "H's_rate_over_D's": 1.2}, "250 °C": {"prefactor_THz": 18.0, "log10_of_the_rate_per_second": {"r²SCAN": 1.3, "HSE06": 1.2, "DD-PBE0": 1.1, "HISS": 0.5, "HSE06, relaxed": 1.2}, "range_in_decades": 0.9, "H's_rate_over_D's": 1.1}, "400 °C": {"prefactor_THz": 17.0, "log10_of_the_rate_per_second": {"r²SCAN": 3.9, "HSE06": 3.9, "DD-PBE0": 3.8, "HISS": 3.3, "HSE06, relaxed": 3.8}, "range_in_decades": 0.7, "H's_rate_over_D's": 1.1}}}]}, {"charge": "−1", "start": {"hydrogen_is": "H on metal", "hydrogen": [{"nearest_O_Å": 2.423, "its_metals": "In at 1.81 Å (4 O), Ga at 1.91 Å (4 O)", "Bader_charge_e": -0.43}]}, "search": "22 relaxations at neighbouring places, 13 NEBs and 20 saddles", "ionising": "It can give electrons to the conduction band, as it becomes a hydroxyl. In r²SCAN the lowest such way found has its top 0.78 eV over the start. That is only an upper bound, and has no rate, since the band lies well over its true edge at this k-point.", "hops": [{"hop": "H moves among the metals", "saddles_on_the_way": 1, "H_moves_Å": [1.52], "film's_change": {"furthest_move": "O by 1.10 Å", "move_over_0.5_Å": "2 O and 1 Zn", "bonds_broken": "2 Ga–O and 1 Zn–O", "bonds_made": "1 In–O, 1 Ga–O and 1 Zn–O"}, "saddle": {"its_unstable_mode_moves_most": "H", "hydrogen": [{"nearest_O_Å": 2.337, "its_metals": "Ga at 1.72 Å (4 O), In at 2.21 Å (5 O)", "Bader_charge_e": -0.47}], "atoms_within_3.5_Å_of_the_moving_H_xyz": "H 0.00 0.00 0.00; Ga 0.85 1.41 -0.51; In -1.97 0.79 0.61; O -1.04 1.78 -1.10; O 2.21 0.68 0.75; O 0.60 -2.50 0.59; In 2.41 -1.32 0.28; O -1.52 -0.35 2.35; In -1.20 -2.70 -0.95; O 1.77 1.31 -2.19; O 0.88 3.07 0.34; O -1.34 -1.51 -2.59; In -0.78 -2.25 2.44; O -3.40 -0.73 0.08", "imaginary_wavenumber_cm⁻¹": 68}, "end": {"hydrogen_is": "H on metal", "hydrogen": [{"nearest_O_Å": 2.504, "its_metals": "Ga at 1.63 Å (3 O), In at 2.01 Å (5 O)", "Bader_charge_e": -0.44}]}, "end_over_the_start_eV": {"r²SCAN": 0.2, "HSE06": 0.21, "DD-PBE0": 0.21, "HISS": 0.2, "HSE06, relaxed": 0.22}, "barrier_eV": {"r²SCAN": 0.49, "HSE06": 0.56, "DD-PBE0": 0.56, "HISS": 0.61, "HSE06, relaxed": 0.56}, "barrier's_range_across_methods": {"eV": 0.12, "percent_of_their_mean": 21}, "zero-point_change_eV": -0.03, "rates": {"100 °C": {"prefactor_THz": 9.8, "log10_of_the_rate_per_second": {"r²SCAN": 6.4, "HSE06": 5.5, "DD-PBE0": 5.4, "HISS": 4.8, "HSE06, relaxed": 5.5}, "range_in_decades": 1.6, "H's_rate_over_D's": 1.1}, "250 °C": {"prefactor_THz": 9.0, "log10_of_the_rate_per_second": {"r²SCAN": 8.3, "HSE06": 7.6, "DD-PBE0": 7.5, "HISS": 7.1, "HSE06, relaxed": 7.6}, "range_in_decades": 1.1, "H's_rate_over_D's": 1.1}, "400 °C": {"prefactor_THz": 8.6, "log10_of_the_rate_per_second": {"r²SCAN": 9.3, "HSE06": 8.8, "DD-PBE0": 8.7, "HISS": 8.4, "HSE06, relaxed": 8.8}, "range_in_decades": 0.9, "H's_rate_over_D's": 1.1}}}, {"hop": "from H on metal to a hydroxyl", "saddles_on_the_way": 1, "H_moves_Å": [1.97], "film's_change": {"furthest_move": "O by 1.08 Å", "move_over_0.5_Å": "1 O"}, "saddle": {"its_unstable_mode_moves_most": "H", "hydrogen": [{"nearest_O_Å": 1.471, "its_metals": "In at 1.84 Å (4 O)", "Bader_charge_e": 0.01}], "atoms_within_3.5_Å_of_the_moving_H_xyz": "H 0.00 0.00 0.00; O -0.68 -0.48 1.22; In -1.64 0.65 -0.53; O 2.40 0.40 -0.56; Ga 1.26 1.34 -1.74; O -1.53 2.10 1.08; In -0.39 -2.50 1.33; O 0.94 -2.67 -0.58; In -0.70 0.93 2.75; O -0.30 1.41 -2.92; O 1.20 2.93 -0.80; O -3.10 -0.85 -0.87; In 2.80 -1.59 -0.92; O 1.08 1.89 2.70", "imaginary_wavenumber_cm⁻¹": 1387}, "end": {"hydrogen_is": "a hydroxyl", "hydrogen": [{"nearest_O_Å": 0.984, "next_O_Å": 2.18, "between_those_O_Å": 3.13, "nearest_O's_metals": "In at 2.15 Å (5 O), In at 2.21 Å (5 O), In at 2.34 Å (4 O)", "Bader_charge_e": 0.61}], "trapped_electrons": {"of_the_highest_filled_level": "In with 4 O has 20% (and gains 0.59 e)"}}, "end_over_the_start_eV": {"r²SCAN": 0.16, "HSE06": 0.3, "DD-PBE0": 0.43, "HISS": 0.73, "HSE06, relaxed": 0.22}, "barrier_eV": {"r²SCAN": 1.51, "HSE06": 1.6, "DD-PBE0": 1.65, "HISS": 1.86, "HSE06, relaxed": 1.59}, "barrier's_range_across_methods": {"eV": 0.35, "percent_of_their_mean": 21}, "zero-point_change_eV": -0.08, "rates": {"100 °C": {"prefactor_THz": 1000.0, "log10_of_the_rate_per_second": {"HSE06": -6.5, "DD-PBE0": -7.3, "HISS": -10.1, "HSE06, relaxed": -6.5}, "range_in_decades": 3.6, "H's_rate_over_D's": 4.7}, "250 °C": {"prefactor_THz": 260.0, "log10_of_the_rate_per_second": {"HSE06": -0.9, "DD-PBE0": -1.5, "HISS": -3.5, "HSE06, relaxed": -0.9}, "range_in_decades": 2.6, "H's_rate_over_D's": 2.2}, "400 °C": {"prefactor_THz": 170.0, "log10_of_the_rate_per_second": {"HSE06": 2.3, "DD-PBE0": 1.9, "HISS": 0.3, "HSE06, relaxed": 2.3}, "range_in_decades": 2.0, "H's_rate_over_D's": 1.8}}, "notes": ["At the saddle, in r²SCAN, the highest filled level lies over the conduction edge or within 0.3 eV of it, so in a larger cell the band may take its electrons.", "At the end, in r²SCAN, HSE06 and HISS, the highest filled level lies over the conduction edge or within 0.3 eV of it, so in a larger cell the band may take its electrons."]}]}], "note_on_the_runs": "A run of rough relaxations has up to four, with the time of all and the steps of the longest.", "run_times": ["rough r²SCAN relaxations of a search, in our DFT code, 11 runs (169 atoms): 138 to 792 s each on 8 vCPUs (AMD EPYC).", "rough r²SCAN bands, with their saddles and descents, in our DFT code, 39 runs (169 atoms): 187 to 2,593 s each on 8 vCPUs (AMD EPYC).", "r²SCAN saddle search and single point, in our DFT code, 6 runs (169 atoms): 256 to 376 s each on 8 vCPUs (AMD EPYC).", "single points in HSE06, DD-PBE0, HISS, with the search for lower states, in our DFT code, 10 runs (169 atoms): 38 to 117 s each on one H200.", "HSE06 saddle search and single point, in our DFT code, 5 runs (169 atoms): 33 to 38 s each on one H200.", "r²SCAN relaxation and single point, in our DFT code, 5 runs (169 atoms): 180 to 437 s each on 8 vCPUs (AMD EPYC).", "HSE06 relaxation and single point, in our DFT code, 5 runs (169 atoms): 21 to 32 s each on one H200.", "the whole cell's rough r²SCAN force constants, by finite differences, in our DFT code, 7 runs (169 atoms): 168 to 207 s each on one H200.", "the whole cell's rough r²SCAN force constants, by finite differences, in our DFT code (169 atoms): 220 s on one H100.", "single points in r²SCAN, HSE06, DD-PBE0, HISS, with the search for lower states, in our DFT code, 2 runs (169 atoms): 49 to 55 s each on one H100."]}